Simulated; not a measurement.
{"formula": "BaMgF4", "space_group": "Cmc2_1", "property": "point defect", "of": {"defect": "Ba vacancy"}, "method": {"name": "r²SCAN supercell at one k-point, searched from several starting structures in PBEsol, corrected for its size, and set against HSE06's band edges", "program": "VASP 6.6.1, with our DFT code for the band edges and the permittivity, and pydefect 0.10.1 for the correction", "known_error": "This sort of defect wasn't checked systematically, but donors' levels deeper than 0.1 eV were 0.4 eV from measured ones on average, and anion vacancies' 0.6 eV; formation energies were 0.5 eV off for Schottky and Frenkel pairs, nearly all in halides, and a like calculation of neutral oxygen vacancies was 0.8 eV off."}, "notes": ["Charges from +2 to −2 were calculated, in a supercell of 48 atoms whose images lie 9.5 Å apart. There, at one mean-value k-point, away from Γ, VASP relaxed 37 defect structures with PBEsol, and then, with r²SCAN, the best at each charge that the defect held. A relaxation stops, often at its first step in the second functional, once it is predicted to gain under 4 meV more in the first or 8 meV in the second, and that gain is counted. One that runs out of steps may have up to 50 meV left. The size correction (after Kumagai and Oba) uses a static permittivity of 8.0 to 15.4 by axis.", "Only the nearest neighbours are listed, so longer bonds may be left out.", "The remaining notes are on the crystal's structure and ground state.", "The gap of a halide in r²SCAN is typically 25 to 35% too narrow, by our tests."], "caution": "Some of these results are doubtful; see the notes after them.", "values": {"stable_charges": null, "transition_levels": null, "formation_energy_with_fermi_level_at_valence_band_top_eV": null, "formation_energy_with_fermi_level_in_mid_gap_eV": null}, "structure": {"cell": {"a": 4.124, "b": 14.477, "c": 5.819}, "sites": [["Ba", "4a", 0, 0.148, 0], ["Mg", "4a", 0, 0.4141, 0.0366], ["F", "4a", 0, 0.079, 0.5453], ["F", "4a", 0, 0.3039, 0.2337], ["F", "4a", 0, 0.333, 0.772], ["F", "4a", 0, 0.4753, 0.3462]], "relaxed_in": "r²SCAN", "starting_structure": "a measured one from the Crystallography Open Database"}, "ground_state": {"method": "r²SCAN", "program": "our DFT code", "energy_above_hull_meV_per_atom": 4, "magnetic_order": "none"}, "notes_on_the_results": {"notes": ["The band edges are HSE06's, by our DFT code, 9.3 eV apart. Aligned by the mean electrostatic potential, HSE06's valence-band top lies 1.07 eV below r²SCAN's, and its conduction-band bottom 0.29 eV above r²SCAN's, whose gap is 7.95 eV with the supercell's settings. Unless it is said below, a deep level stays put while those edges move, so its depth changes by that edge's shift.", "The defect's levels aren't settled, since at a charge of 0 a run didn't finish or didn't settle.", "The study goes on without counting those runs of the defect, so none of the numbers below is settled. As the Fermi level rises through the gap, the defect's charge goes from 0 to −1, then −2. (0/−1) isn't settled: it comes out 0.45 eV above the valence-band top and 8.86 eV below the conduction-band bottom, but would move towards the trapped hole's level by as much as that one is too deep. The crossing (0/−2) doesn't depend on that, and lies 1.90 eV above the valence-band top. (−1/−2) lies 3.34 eV above the valence-band top and 5.97 eV below the conduction-band bottom: its hole traps itself on a pair of F that were 2.64 Å apart. That comes from the closed shell's own orbital, counted from the band edge, which avoids the self-interaction that spreads such a carrier. This level moves with that edge, so HSE06's shift is no part of its depth.", "At a charge of −2, its 9 nearest F (at first 2.61 to 2.99 Å away) move by up to 0.3 Å outwards. At a charge of 0, one F atom nearby moves 2.4 Å, and then has 2 F at 1.69 to 1.74 Å, while one other F atom moves 1.3 Å away from the site. At a charge of −1 the defect has the trapped hole. It is shared by two F, which close from 2.64 to 2.00 Å and hold 63% and 35% of its orbital.", "Formation energy, not settled: −1.58 eV with the Fermi level in mid-gap (3.94 eV at the valence-band top and −10.90 eV at the conduction-band bottom), under the conditions of growth that favour the defect most, with a chemical potential, counted from the element at 0 K, of −10.37 eV for Ba, in equilibrium with F₂ gas at 1000 K and 1 bar and solid BaF₂ from the Materials Project. Under the conditions that favour it least, it costs 9.39 eV more. Where the energy is below zero, the defect would form until it had moved the Fermi level. These energies put the crystal 4 meV per atom above its competing phases of other formulas, which is within the functional's error, so it is taken as level with them, which narrows the chemical potentials' range or fixes them.", "At a charge of −1 the defect can capture an electron from the conduction-band bottom, which frees 5.97 eV. Its luminescence isn't settled, since its levels aren't, so these numbers are only for information. The atoms then move, by 8.0 amu^½ Å in mass-weighted distance, and give 3.06 eV to phonons, so the emission peaks at 2.92 eV. Of that relaxation, 0.80 eV is the correction for the cell's size, mostly for the ions' polarisation beyond it. The motion and its forces are only those within the cell. By the forces that set off that motion, the phonons' mean energy is 47 meV, and so the Huang–Rhys factor is 65. That makes the band 0.89 eV wide at half its height in the cold, and 1.05 eV at 300 K. The two states' parabolas cross 0.70 eV up, which is the classical barrier to capture without light. Any error in HSE06's gap passes into these energies.", "At a charge of +2 and 0 at least one starting structure didn't settle, or rearranged the whole cell, and is left out. At a charge of 0 or above, the vacancy's holes can bond the anions around it in many ways. So further starting structures brought those anions together, or moved one towards the empty site. The most promising new structures, if any, were also relaxed in r²SCAN, and count where it finds them clearly lower. A still lower one isn't ruled out. At a charge of +1, r²SCAN's own state would be stable. It is left out, since this method can't put a further hole's energy on the same footing as the trapped first one's, so the defect may well turn positive.", "These further numbers aren't settled. A state at a charge of +1 isn't counted, since this method can't put a further, loosely held hole on the same footing as the trapped first one. If it is counted, then by r²SCAN's own states, at +2, +1, 0, −1 and −2, without the trapped one, (+1/0) lies 0.24 eV above the valence-band top. A carrier in a wide orbital is counted from its band edge there, and moves with it from r²SCAN to HSE06. The energy of so spread a hole depends on the cell. At its one k-point, the perfect crystal's highest filled level lies 0.02 eV below the valence-band top."]}, "run_times": {"this_property": ["Our DFT code, r²SCAN single point (12 atoms, 48 k-points): 9 s on 4 vCPUs (AMD EPYC).", "Our DFT code, HSE06 single point with band energies (12 atoms, 36 k-points, bands at 3 k-points): 46 s on 16 vCPUs (AMD EPYC).", "Our DFT code, r²SCAN single point with band energies (12 atoms, 135 k-points, bands at 4 k-points): 18 s on 4 vCPUs (AMD EPYC).", "Our DFT code, r²SCAN DFPT Γ-point phonons, permittivity and Born charges with their ground state (12 atoms, 48 k-points, further k-points of its own for the field's response): 18 s on 16 vCPUs (AMD EPYC).", "pydefect, finite-size charge corrections, 35 runs: 2 to 4 s each on 4 vCPUs, summing to 81 s.", "Its runs, timed or not, include those on the perfect crystal, and any on an element, but not those behind its hull of competing phases."]}}